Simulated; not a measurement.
{"formula": "Li3AuO3", "space_group": "P4_2/mnm", "property": "lattice thermal conductivity", "of": {"temperature_K": 300}, "method": {"name": "the phonons' Boltzmann equation with three-phonon, four-phonon and isotope scattering, and wave-like tunnelling between branches, on forces from r²SCAN", "program": "The DFT code, phono3py 4.13 and FourPhonon 1.3, with our own scripts for the force constants", "known_error": "In our test of r²SCAN near 300 K on 7 crystals with such strongly damped phonons, it was typically a factor of 1.4 from the measured value, and mostly too low."}, "notes": ["The conductivity is a mean over directions, for the perfect lattice as it is at 0 K, whether or not that survives to this temperature.", "The force constants were fitted to the forces in 50 randomly displaced supercells, with Born charges found by perturbation theory with r²SCAN.", "The strongest bonds set the cubic forces' share, which says little of a loosely held atom.", "The carriers' medians are weighted by the heat that each mode carries, and that of the free path needn't be the product of the other two. These medians follow whichever modes still carry the heat, so more scattering can raise them.", "Branches are counted from the lowest at each wavevector.", "The phonons' mesh has 275 wavevectors, and a listed mode's share of the heat is that of all its equivalent wavevectors together. The modes nearest Γ also stand for the longer waves that the mesh misses, so their shares, and those of the lowest frequencies, depend on the mesh.", "Tunnelling between branches is in the conductivity, and is left out of the shares of the heat and of the medians.", "An element's sites are numbered in the order in which the structure lists them.", "Wavevectors q are in the reciprocal axes of the conventional cell.", "The values leave out spin–orbit coupling.", "The remaining notes are on the crystal's structure and ground state.", "In our tests on compounds of Rh, Ir, Pd, Pt or Au with oxygen or a halogen, the gap in r²SCAN was typically 30 to 50% narrower than HSE06's, which may itself be too wide."], "caution": "Some of these results are doubtful; see the notes after them.", "structure": {"cell": {"a": 9.11, "c": 3.56}, "sites": [["Li", "4f", 0.1674, 0.1674, 0], ["Li", "8i", 0.1411, 0.5917, 0], ["Au", "4f", 0.3819, 0.3819, 0], ["O", "4g", 0.3931, 0.6069, 0], ["O", "8i", 0.1636, 0.381, 0]], "relaxed_in": "r²SCAN", "starting_structure": "a measured one from the Crystallography Open Database"}, "values": {"conductivity_W_per_m_K": 6.5, "conductivity_by_axis_W_per_m_K": {"a": 7.1, "b": 7.1, "c": 5.2}, "isotopically_pure_conductivity_W_per_m_K": 6.5, "conductivity_in_100_nm_grains_W_per_m_K": 3.3, "conductivity_by_axis_within_one_100_nm_grain_W_per_m_K": {"a": 3.3, "b": 3.3, "c": 3.4}, "frequency_below_which_heat_is_carried_in_100_nm_grains_cm-1": {"50%": 59, "90%": 325}, "percent_of_heat_by_the_lowest_three_branches_in_100_nm_grains": 54, "lattice_thermal_diffusivity_mm2_per_s": 2.2, "isochoric_heat_capacity_MJ_per_m3_K": 2.89, "heat_carriers": {"median_free_path_nm": 120, "median_speed_km_per_s": 2.6, "median_lifetime_ps": 39, "percent_of_heat_capacity_that_carries_half_the_heat": 0.29}, "frequency_below_which_heat_is_carried_cm-1": {"50%": 39, "90%": 264}, "percent_of_heat_by_frequency_cm-1": {"0 to 50": 68, "50 to 100": 17, "100 to 150": 0, "150 to 200": 2, "200 to 250": 2, "250 to 300": 4, "300 to 350": 4, "over 350": 3}, "percent_of_heat_by_branch": {"1": 26, "2": 29, "3": 22, "4": 2, "5": 4, "6": 1, "7 to 84": 17}, "modes_that_carry_the_most_heat": [{"branch": 2, "at": "q = (1/5, 0, 0)", "equivalent_wavevectors": 4, "frequency_cm-1": 21, "speed_km_per_s": 2.9, "lifetime_ps": 220, "percent_of_heat": 10.9}, {"branch": 1, "at": "q = (1/5, 0, 0)", "equivalent_wavevectors": 4, "frequency_cm-1": 18, "speed_km_per_s": 2.5, "lifetime_ps": 280, "percent_of_heat": 10.2}, {"branch": 3, "at": "q = (1/5, 0, 1/11)", "equivalent_wavevectors": 8, "frequency_cm-1": 48, "speed_km_per_s": 3.7, "lifetime_ps": 30, "percent_of_heat": 4.5}, {"branch": 3, "at": "q = (1/5, 1/5, 0)", "equivalent_wavevectors": 4, "frequency_cm-1": 49, "speed_km_per_s": 4.3, "lifetime_ps": 43, "percent_of_heat": 4.2}, {"branch": 2, "at": "q = (1/5, 0, 1/11)", "equivalent_wavevectors": 8, "frequency_cm-1": 29, "speed_km_per_s": 2.6, "lifetime_ps": 54, "percent_of_heat": 4.1}, {"branch": 2, "at": "q = (1/5, 1/5, 0)", "equivalent_wavevectors": 4, "frequency_cm-1": 25, "speed_km_per_s": 2.5, "lifetime_ps": 120, "percent_of_heat": 3.8}, {"branch": 1, "at": "q = (2/5, 1/5, 0)", "equivalent_wavevectors": 8, "frequency_cm-1": 41, "speed_km_per_s": 2.6, "lifetime_ps": 64, "percent_of_heat": 3.7}, {"branch": 3, "at": "q = (1/5, 0, 0)", "equivalent_wavevectors": 4, "frequency_cm-1": 33, "speed_km_per_s": 4.3, "lifetime_ps": 35, "percent_of_heat": 3.7}], "heat_capacity_weighted_anharmonic_linewidth_percent_of_frequency": 4.0, "cubic_forces_at_classical_thermal_displacements_percent_of_harmonic": 19, "four_phonon_percent_of_heat_carrying_phonons_scattering": 12, "tunnelling_percent_of_conductivity": 8}, "ground_state": {"method": "r²SCAN", "program": "dft", "energy_above_hull_meV_per_atom": 0, "magnetic_order": "none"}, "notes_on_the_results": {"notes": ["The conductivity would be 15% higher without four-phonon scattering, and unchanged in the relaxation-time approximation.", "Our own correction for the longest sound waves, which phono3py's mesh samples poorly, gives 19% of the conductivity.", "The grains' walls are taken to scatter every phonon. The conductivity in grains includes 0.53 W/(m K) of tunnelling, which was calculated again with the walls' scattering added to the modes' widths. The values by axis within one grain include tunnelling.", "Tunnelling isn't calculated again for the mean values without four-phonon scattering and with one isotope of each element, but is held at 0.53 W/(m K).", "By the fitted force constants, the lowest optical mode at Γ is 75 cm⁻¹, moving the atoms mostly perpendicular to c, with 76% of its kinetic energy on Au and 19% on O (14% on O2); and the lowest mode of the waves that double the cell, at X, is 46 cm⁻¹, moving the atoms mostly along c, with 76% of its kinetic energy on Au and 18% on O (11% on O2). A mode can be low because its atoms are heavy, so these shares needn't show which atom is held most loosely.", "At 300 K its phonons are strongly damped. Heat then also shifts their frequencies, which is left out, and can change the value by a third or more.", "A separate calculation of its harmonic spectrum, by frozen waves, found no imaginary mode at its own wavevectors."]}, "run_times": {"this_property": ["Drawing of randomly displaced supercells: 3 s on 4 vCPUs (AMD EPYC).", "r²SCAN single point, 54 runs: from 12 s (112 atoms, 4 k-points) to 35 s (140 atoms, 2×2×2 k-mesh) on 16 vCPUs (AMD EPYC), summing to 17 min.", "r²SCAN DFPT permittivity and Born charges with their ground state (28 atoms, 72 k-points, further k-points of its own for the field's response): 16 s on 16 vCPUs (AMD EPYC).", "phono3py and FourPhonon, phonon Boltzmann transport with three-phonon scattering and randomly sampled four-phonon processes, after a fit of force constants to given forces (28 atoms, 275 three-phonon q-points): 6.3 min on 16 vCPUs (AMD EPYC).", "Together these used 6.2 vCPU-hours."]}}